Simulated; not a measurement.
{"material": "amorphous SiO₂/largely crystalline HfO₂ with an oxide layer of 50% Li and 50% Sr", "family": "dipole layers between amorphous silica and largely crystalline hafnia", "design": {"dopant": "Sr", "codopant": "Li", "share": 50}, "added_cations_1e14_per_cm2": {"Li": 3.63, "Sr": 3.63}, "method": "Learned potentials made this structure. NEP89 quenched the two films, and PET-MAD relaxed them, and then, with every mass set to 25 u, melted the middle of the stack at 5000 K, held it at 3200 K for 4.5 ps, cooled it to 1400 K in 9 ps and then to 100 K, and relaxed it. r²SCAN at 500 eV (PAW, Γ point, dipole correction) then relaxed it for up to 12 steps, towards 0.12 eV/Å. Atoms tagged 0 stayed where the potentials put them, and those tagged 2 moved as one body. The undoped stacks' and crystalline oxides' values were calculated beforehand in the DFT code, with the same PAW files. A threshold shift is the vacuum step of a blank, which is the same stack with a layer of HfO₂, less this stack's.", "check_against_measurements": "This method missed its check: for six elements, differences between mean shifts were 0.32 V off, where 0.25 was allowed and predicting no change gives 0.44. That supports a large change's direction, and not its size. The other quantities are unchecked. No measured shift was compared for Li. Measured with Sr alone, in other stacks: the most negative of five caps of unknown dose (Kirsch et al., Applied Physics Letters, 2008), whose shifts were 0.25 to 0.6 V in size (Sivasubramani et al., VLSI Symposium 2007).", "limits": "There is no silicon channel, gate metal or fixed charge, and the layer was put at the interface by hand. The potentials have no explicit long-range electrostatics. PET-MAD's energies favour large dipoles more than r²SCAN's do, so it probably exaggerates differences between layers. The slab's free faces can set its gap. The melt's height is fixed by an assumed volume for each oxide, which the added thickness mostly repeats.", "note": "This is one small glass. Its step scatters from glass to glass by 0.6 to 1.2 V, depending on the layer, so only the mean of many is a prediction. A state's shares are as the DFT code divides it among the atoms, and another division would give other shares.", "zero_of_the_shifts": "The blank only adds HfO₂ to HfO₂, which should shift nothing, yet its vacuum step lies 0.26 ± 0.05 V from that of the stack with no layer, for an unknown cause. So the zero of these shifts is unsure by about that much, and those from the blank were mostly more negative than the measured ones.", "threshold_shift_of_all_cells_V": {"mean": -0.884, "standard_error": 0.082, "cells": 128, "mean_from_the_stack_with_no_layer": -0.619}, "r2SCAN": {"vacuum_step_hafnia_less_silica_eV": -1.378, "slab_gap_eV": 4.252, "highest_filled_state_shares": {"O": 0.95, "Si": 0.0, "Hf": 0.04, "Sr": 0.01, "Li": 0.0}, "lowest_empty_state_shares": {"O": 0.4, "Si": 0.0, "Hf": 0.6, "Sr": 0.0, "Li": 0.0}, "threshold_shift_V": -0.266, "largest_force_left_eV_per_angstrom": 0.096, "dopants": {"Li": {"effective_coordination_number": 2.8, "oxygen_bond_angstrom": 1.864, "share_of_its_oxygens_on_Si": 0.82, "share_of_its_oxygens_on_Hf": 0.45}, "Sr": {"effective_coordination_number": 4.63, "oxygen_bond_angstrom": 2.462, "share_of_its_oxygens_on_Si": 0.53, "share_of_its_oxygens_on_Hf": 0.53}}, "Si_O_Si_bridges": 43, "oxygens_on_one_Si": 10, "O_O_bonds": 0}, "structure_from_the_learned_potentials": {"cell_angstrom": [10.5, 10.5, 28.0], "elements": "O Si Si O O Si Si O O Si O O Si O O O O O Si O O O O O O O O O Si O O Si O O O Si Si O O O Si O O O Si O O Si O O Si Si Si O Si O O O O Si O O Si Si Si O Si Si O O O O O O Hf O Hf Hf O O O O Hf Hf O Hf O O O O O O Hf Hf O O Hf Hf O O Hf O O Hf Hf O O O O Hf Hf O O Hf O O Hf O O O O O Hf O O Hf O Hf O Hf O O O O Hf O O O Hf O O O O Hf O Sr Sr Li Sr O O O Li Li O Sr Li O", "tags": "01110100000101101000111101010101000000001111011110100011100101011101100111221122212122111222121122112212222111121121112212121211122222121122112111111111111111", "positions_angstrom": [[0.079, 10.281, 7.681], [8.059, 1.05, 13.994], [7.033, 6.517, 9.814], [0.972, 3.583, 9.844], [1.404, 2.57, 7.477], [6.86, 3.49, 9.062], [5.028, 10.358, 7.045], [2.867, 2.865, 5.367], [10.083, 4.404, 7.7], [9.795, 4.608, 6.089], [2.537, 8.238, 8.449], [8.054, 3.052, 9.994], [1.362, 2.436, 5.856], [10.436, 7.373, 12.304], [7.141, 10.228, 13.66], [9.0, 10.304, 5.522], [6.834, 5.142, 9.021], [5.268, 10.115, 8.624], [1.043, 3.939, 8.277], [8.203, 4.44, 5.738], [6.464, 7.725, 8.93], [3.571, 6.533, 12.152], [0.788, 1.97, 11.869], [8.23, 9.458, 9.228], [4.459, 1.349, 6.742], [0.052, 9.989, 12.417], [0.972, 0.906, 5.465], [6.241, 9.415, 10.962], [0.024, 10.211, 6.043], [2.912, 7.005, 14.807], [4.045, 9.175, 6.512], [4.692, 2.738, 11.082], [6.815, 3.069, 7.521], [0.403, 8.743, 5.522], [2.076, 5.134, 7.882], [9.358, 0.05, 8.733], [3.682, 5.298, 8.104], [0.218, 3.483, 5.328], [10.279, 6.094, 5.639], [7.656, 1.917, 5.402], [4.522, 5.679, 11.196], [1.998, 4.26, 12.303], [5.396, 1.842, 12.163], [3.143, 2.437, 10.75], [0.621, 7.326, 6.262], [3.92, 5.481, 9.708], [4.873, 4.234, 11.847], [6.555, 9.301, 9.429], [6.025, 6.397, 11.155], [2.228, 7.192, 6.052], [0.873, 8.678, 11.953], [4.264, 2.882, 6.213], [7.805, 0.562, 6.267], [8.265, 0.832, 7.812], [10.132, 0.878, 11.683], [5.479, 2.904, 9.69], [8.524, 6.762, 10.416], [6.435, 10.212, 6.263], [4.238, 3.925, 7.47], [3.428, 7.606, 13.382], [4.31, 6.599, 7.35], [0.671, 6.371, 10.044], [3.308, 7.849, 7.06], [1.757, 3.127, 11.26], [1.138, 7.69, 9.149], [9.913, 0.754, 10.078], [7.058, 3.302, 5.95], [9.932, 6.288, 11.151], [0.986, 8.823, 10.327], [5.545, 3.432, 5.333], [0.199, 7.421, 7.847], [8.85, 1.391, 12.54], [1.932, 5.713, 17.239], [6.977, 0.36, 18.88], [4.155, 3.804, 21.146], [0.273, 3.807, 22.62], [5.91, 9.267, 15.006], [3.345, 7.174, 16.946], [5.57, 5.559, 20.663], [3.04, 5.554, 20.858], [2.714, 0.303, 22.668], [4.422, 3.889, 19.054], [6.818, 2.053, 22.246], [0.412, 5.434, 18.496], [8.292, 5.555, 20.858], [6.819, 9.053, 22.246], [6.969, 7.442, 18.459], [9.602, 3.886, 19.036], [7.683, 7.771, 15.254], [7.964, 7.303, 22.67], [5.524, 3.807, 22.618], [5.567, 2.057, 20.66], [3.206, 3.906, 17.257], [1.57, 9.052, 22.248], [8.97, 0.484, 15.198], [9.585, 0.329, 19.016], [1.569, 5.553, 22.248], [4.156, 7.305, 21.147], [2.648, 3.465, 15.448], [6.92, 3.815, 18.899], [1.569, 2.054, 22.246], [0.273, 0.307, 22.619], [6.849, 9.763, 16.746], [9.406, 3.804, 21.146], [9.405, 7.306, 21.146], [0.272, 7.309, 22.622], [0.318, 2.058, 20.662], [7.321, 2.442, 14.277], [9.694, 2.221, 17.08], [8.328, 7.161, 16.966], [5.795, 5.577, 18.529], [3.042, 9.053, 20.858], [4.523, 5.454, 16.925], [8.275, 3.78, 17.426], [7.964, 0.303, 22.669], [1.63, 3.592, 18.513], [8.387, 0.475, 17.25], [7.142, 2.139, 17.021], [2.714, 7.301, 22.67], [3.041, 2.056, 20.857], [4.668, 0.219, 14.82], [8.291, 9.055, 20.858], [5.781, 9.209, 18.489], [2.715, 3.803, 22.672], [9.98, 7.237, 18.929], [9.405, 0.305, 21.145], [1.903, 8.441, 17.464], [5.728, 2.035, 18.56], [4.43, 0.235, 18.937], [4.154, 0.305, 21.145], [5.522, 0.308, 22.619], [0.32, 5.559, 20.664], [8.291, 2.055, 20.856], [5.522, 7.308, 22.621], [0.378, 9.153, 18.49], [0.319, 9.058, 20.662], [4.353, 7.25, 18.914], [1.456, 0.431, 18.209], [6.82, 5.553, 22.248], [5.57, 9.057, 20.663], [4.396, 2.248, 17.056], [7.167, 5.408, 16.941], [7.965, 3.803, 22.67], [0.422, 2.014, 18.611], [9.674, 5.458, 16.884], [7.555, 3.639, 12.255], [4.862, 2.521, 14.532], [5.922, 0.142, 12.202], [3.16, 0.16, 16.648], [4.923, 8.177, 13.56], [2.258, 8.614, 12.794], [9.633, 4.873, 11.801], [8.954, 9.132, 14.779], [9.653, 3.741, 10.222], [9.462, 9.036, 17.065], [1.272, 5.019, 14.348], [6.167, 8.069, 12.134], [4.671, 8.668, 16.68]]}, "structure_after_r2SCAN": {"cell_angstrom": [10.5, 10.5, 28.0], "elements": "O Si Si O O Si Si O O Si O O Si O O O O O Si O O O O O O O O O Si O O Si O O O Si Si O O O Si O O O Si O O Si O O Si Si Si O Si O O O O Si O O Si Si Si O Si Si O O O O O O Hf O Hf Hf O O O O Hf Hf O Hf O O O O O O Hf Hf O O Hf Hf O O Hf O O Hf Hf O O O O Hf Hf O O Hf O O Hf O O O O O Hf O O Hf O Hf O Hf O O O O Hf O O O Hf O O O O Hf O Sr Sr Li Sr O O O Li Li O Sr Li O", "tags": "01110100000101101000111101010101000000001111011110100011100101011101100111221122212122111222121122112212222111121121112212121211122222121122112111111111111111", "positions_angstrom": [[0.079, 10.281, 7.681], [7.906, 1.263, 13.885], [6.997, 6.542, 9.773], [0.936, 3.612, 9.839], [1.404, 2.57, 7.477], [6.844, 3.549, 9.043], [5.028, 10.358, 7.045], [2.867, 2.865, 5.367], [10.083, 4.404, 7.7], [9.795, 4.608, 6.089], [2.537, 8.238, 8.449], [8.033, 3.18, 10.006], [1.362, 2.436, 5.856], [10.352, 7.488, 12.258], [6.966, 10.453, 13.583], [9.0, 10.304, 5.522], [6.777, 5.194, 8.946], [5.268, 10.115, 8.624], [1.043, 3.939, 8.277], [8.203, 4.44, 5.738], [6.457, 7.755, 8.888], [3.512, 6.615, 12.086], [0.762, 2.023, 11.863], [8.241, 9.454, 9.233], [4.459, 1.349, 6.742], [-0.082, 10.088, 12.362], [0.972, 0.906, 5.465], [6.255, 9.399, 10.954], [0.024, 10.211, 6.043], [2.717, 7.177, 14.656], [4.045, 9.175, 6.512], [4.658, 2.795, 11.046], [6.815, 3.069, 7.521], [0.403, 8.743, 5.522], [2.076, 5.134, 7.882], [9.358, 0.05, 8.733], [3.682, 5.298, 8.104], [0.218, 3.483, 5.328], [10.279, 6.094, 5.639], [7.656, 1.917, 5.402], [4.474, 5.728, 11.18], [2.022, 4.311, 12.242], [5.358, 1.898, 12.12], [3.118, 2.475, 10.692], [0.621, 7.326, 6.262], [3.897, 5.498, 9.698], [4.818, 4.288, 11.843], [6.56, 9.312, 9.418], [5.997, 6.418, 11.126], [2.228, 7.192, 6.052], [0.753, 8.805, 11.863], [4.264, 2.882, 6.213], [7.805, 0.562, 6.267], [8.265, 0.832, 7.812], [10.046, 1.002, 11.649], [5.461, 2.982, 9.671], [8.5, 6.732, 10.372], [6.435, 10.212, 6.263], [4.238, 3.925, 7.47], [3.307, 7.742, 13.255], [4.31, 6.599, 7.35], [0.688, 6.431, 10.066], [3.308, 7.849, 7.06], [1.744, 3.16, 11.233], [1.122, 7.733, 9.134], [9.865, 0.847, 10.044], [7.058, 3.302, 5.95], [9.92, 6.355, 11.129], [0.843, 8.915, 10.232], [5.545, 3.432, 5.333], [0.199, 7.421, 7.847], [8.759, 1.565, 12.463], [1.674, 5.953, 17.121], [6.691, 0.566, 18.711], [3.867, 4.022, 20.967], [-0.015, 4.025, 22.441], [5.667, 9.501, 14.876], [3.082, 7.4, 16.791], [5.282, 5.777, 20.484], [2.753, 5.772, 20.679], [2.427, 0.521, 22.49], [4.132, 4.108, 18.88], [6.53, 2.271, 22.067], [0.117, 5.645, 18.318], [8.004, 5.772, 20.679], [6.531, 9.27, 22.067], [6.679, 7.641, 18.286], [9.305, 4.106, 18.856], [7.474, 7.928, 15.045], [7.676, 7.52, 22.491], [5.236, 4.025, 22.439], [5.28, 2.275, 20.482], [2.926, 4.136, 17.092], [1.282, 9.269, 22.069], [8.804, 0.688, 15.089], [9.304, 0.538, 18.843], [1.281, 5.771, 22.07], [3.868, 7.522, 20.968], [2.379, 3.664, 15.298], [6.636, 4.027, 18.713], [1.281, 2.271, 22.067], [-0.014, 0.525, 22.44], [6.645, 9.895, 16.604], [9.118, 4.022, 20.967], [9.118, 7.523, 20.967], [-0.015, 7.526, 22.443], [0.031, 2.276, 20.484], [7.21, 2.68, 14.177], [9.4, 2.442, 16.92], [8.057, 7.372, 16.792], [5.52, 5.79, 18.35], [2.754, 9.271, 20.679], [4.255, 5.671, 16.749], [7.978, 3.985, 17.24], [7.677, 0.52, 22.49], [1.331, 3.807, 18.322], [8.124, 0.679, 17.103], [6.851, 2.325, 16.85], [2.426, 7.519, 22.492], [2.753, 2.274, 20.678], [4.439, 0.445, 14.674], [8.003, 9.272, 20.679], [5.502, 9.412, 18.326], [2.427, 4.021, 22.493], [9.692, 7.452, 18.756], [9.117, 0.523, 20.966], [1.638, 8.674, 17.285], [5.439, 2.24, 18.385], [4.146, 0.448, 18.755], [3.866, 0.522, 20.966], [5.235, 0.526, 22.44], [0.032, 5.776, 20.485], [8.003, 2.273, 20.677], [5.235, 7.525, 22.443], [0.111, 9.364, 18.314], [0.032, 9.275, 20.483], [4.069, 7.471, 18.736], [1.163, 0.655, 18.026], [6.532, 5.771, 22.069], [5.282, 9.275, 20.484], [4.118, 2.468, 16.891], [6.883, 5.62, 16.756], [7.677, 4.021, 22.492], [0.137, 2.235, 18.438], [9.4, 5.677, 16.698], [7.473, 3.904, 12.217], [4.671, 2.749, 14.411], [5.807, 0.194, 12.079], [2.87, 0.39, 16.465], [4.785, 8.339, 13.444], [2.184, 8.752, 12.603], [9.685, 4.956, 11.846], [8.714, 9.337, 14.673], [9.637, 3.84, 10.219], [9.217, 9.235, 16.886], [1.042, 5.18, 14.127], [6.163, 8.088, 12.157], [4.402, 8.906, 16.515]]}, "run_times": ["melt and quench of 2 cells with the learned potential PET-MAD, 64 runs (158 atoms): 2,682 to 5,552 s each on 4 vCPUs (AMD EPYC, Intel Xeon).", "r²SCAN relaxation, 128 runs (158 atoms): 75 to 1,528 s each on 16 vCPUs (AMD EPYC, Intel Xeon).", "HSE06 single point, 4 runs (158 atoms): 374 to 922 s each on 16 vCPUs (AMD EPYC, Intel Xeon)."]}